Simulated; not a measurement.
{"defect": "a dangling bond on Si, backed by one Ge, one O and one Si", "passivant": "Al in place of the Si", "place": "0.6 Å into the Si₀.₇₅Ge₀.₂₅ from interface 1, the upper (001) face of Si₀.₇₅Ge₀.₂₅ under SiO₂", "stack": "HfO₂/SiO₂ on Si₀.₇₅Ge₀.₂₅(001)", "series": ["one dangling bond's passivants (at H102, a dangling bond on Si, backed by one Ge, one O and one Si) in a stack of HfO₂/SiO₂ on Si₀.₇₅Ge₀.₂₅(001), by the passivant", "Al in place of the Si on the dangling bonds in a stack of HfO₂/SiO₂ on Si₀.₇₅Ge₀.₂₅(001)", "Al in place of the X (X is the site's own atom), at the dangling bond that H102 leaves in a stack of HfO₂/SiO₂ on Si(001), and in stacks of the same bonding, by the channel's share of Ge"], "model": "The clean cell has 289 atoms and is 10.9 × 10.9 Å in the plane. It repeats 16 Å of Si₀.₇₅Ge₀.₂₅, 6 Å of amorphous SiO₂, 10 Å of amorphous HfO₂ and 6 Å of amorphous SiO₂, with no vacuum. The cell is a periodic stack of 16 Å of Si₀.₇₅Ge₀.₂₅(001), at Si's r²SCAN lattice in the plane, and 10 Å of amorphous HfO₂, of about 9.5 g/cm³, with 6 Å of amorphous SiO₂ between them on each side. The alloy is ordered, and its outermost plane on each face is all Si. The channel's two faces have 24 Si–O and 4 Si–H bonds, and 2 Si–Si between their own atoms. The film has just enough oxygen to close every shell. The learned potentials NEP89 and PET-MAD melted the film and cooled it over about 160 ps, with restraints that kept the faces' chosen bonds, the layers and a small dipole, and kept it from crystallising. It was chosen from several such quenches for a clean gap and a weak field in the channel, in r²SCAN, as HfO₂/SiO₂ on Si(001), whose elements were then changed. r²SCAN made and undid 12 defects in it, to let it settle, and relaxed its atoms and its period. A real interface has many local structures, and this is only one model.", "method": "Plane-wave PAW DFT in our DFT code, with waves that fade out about a cutoff of 510 eV and end at 561, the one k-point (¼, ¼, ¼) and 0.01 eV of Gaussian smearing. The meta-GGA r²SCAN and the screened hybrid HSE06 each relaxed all the atoms, at a fixed lattice. The learned potential PET-MAD, which knows no charge, relaxed 12 starts of the bare defect and 16 with the passivant, and proposed their forms. Rough neutral single points, and then the relaxed states' orbitals, suggested which charges could be stable with the Fermi level between about -1.6 and 2.5 eV on HSE06's scale below. No charge past ±4 was tried, nor past ±2 in a cell that differs from the clean one only by an O atom or an added H. r²SCAN relaxed the likeliest forms, and any that were built by rule, with the charge +1, 0 or −1 when bare and +2, +1 or 0 with the passivant. HSE06 relaxed the lowest of them, and further starts. Each charge's lowest state was then solved again with a free spin and a search for lower electronic states. A charge counts only if it stays at the defect, and its periodic images are removed by this study's own solution of Komsa and Pasquarello's model for layered dielectrics. The single points are only of the charges that HSE06 holds. So small a cell can't show a shallow level. A layer's band edges are calculated apart, in the same functional on a k-mesh, and lined up by the potential at its inner atoms. They are the bulk material's, and lack a thin layer's confinement, though a monolayer's are those of the lone sheet. A crystal's have r²SCAN's shift from spin–orbit coupling, which nothing else has, and a glass's lie in the tails of its bands. No energy has vibrations or temperature.", "known_errors": "Against 10 measured activation energies of H₂'s reaction with dangling bonds and of the H's loss, with zero-point terms, HSE06 was 0.35 eV off on average (16% of their size). That missed our marks, but beat predicting no change between like cases. The others' mean misses were: HISS 0.36 eV (17%), r²SCAN 0.39 eV (18%). At the Si and Ge of a channel, its barriers counted from H₂ in the gas were on average 0.33 eV too low (21%), and its energies to free an H atom 0.48 eV too high (18%). Some of the measured barriers count from H₂ dissolved in the oxide, which could move that first error by 0.1 eV (6%) either way. Those are all in Si, SiGe, SiC or SiO₂, and no other material's, passivant's or step's energy was checked. r²SCAN's anharmonic X–H stretches were on average 2.6% from 12 measured ones, some of them on free surfaces. That failed our check, as it did no better between like cases than predicting no change. Against 10 measured levels of dangling bonds at Si and SiC under SiO₂, HSE06 was 0.58 eV off on average (28% of the gap). That failed our check, as it did no better between like cases than predicting no change. On Si its +1/0 levels were on average 0.31 eV too low (28%), and its 0/−1 levels 0.13 eV too high (12%). On SiC those of a C adatom over a second-layer C, which may not be the measured centre, were 2.01 eV too high (62%). Against 46 measured levels of main-group defects in bulk crystals, placed in the middle of such stacks' channels, HSE06 gave a value for 43, and was 0.13 eV off on average (7% of the gap). That missed our marks, but beat predicting no change between like cases. Against 24 measured levels of transition metals placed likewise, HSE06 was 0.18 eV off on average (13% of the gap). That passed our check. Against 9 measured levels in insulators, which are less surely assigned, HSE06 gave a value for 7, and was 0.54 eV off on average (8% of the insulator's calculated gap), mostly too low. That missed our marks, but beat predicting no change between like cases. Against 36 measured valence offsets at insulators, HSE06 was 0.73 eV off on average (36% of their size), mostly too low. That missed our marks, but beat predicting no change between like cases. HSE06's isotropic hyperfine couplings were a median of 22% from 9 measured ones. That missed our marks, but beat predicting no change between like cases. This stack's HSE06 barrier for holes from amorphous HfO₂ into amorphous SiO₂, as a mean over its interfaces, is 0.54 eV (53%) under the median of 2 laboratories' measurements. A 4×4 k-mesh moved r²SCAN's formation energies of seven defects by up to 0.03 eV (about 1%) in a stack on Si that is 12 Å wide, and a Si vacancy's by 0.18 eV (about 5%) in one of 11 Å. The search for forms had one round unless the method says two, and it can miss a lower one, above all in a glass. After one round, a harder search put some charge over 0.1 eV lower in r²SCAN in 18 of 70 random defects, by 0.55 eV on average (19% of those formation energies) and up to 1.3. After two, a third round did so in 8 of 50 others, by 0.47 eV on average (23% of those formation energies) and up to 1.0. A state with fewer than two unpaired electrons had our DFT code's light search for lower electronic states, and its standard one lowered none of 180 such states. In 139 defects, VASP's r²SCAN levels on the same structures differed by 0.02 eV on average (0.8% of the first layer's HSE06 gap). In 73 cases drawn at random, a wider search from another seed found a passivated form over 0.1 eV lower in r²SCAN for 21, by up to 3.44 eV (74% of its binding energy). In 69 cases, VASP's r²SCAN binding energy on the same structures differed by 0.03 eV on average (0.5%).", "notes": ["Bare: At a level outside the gap of Si₀.₇₅Ge₀.₂₅, one of the two charges would in time give its carrier to those bands. It stays at the defect here, since this thin cell's gap is wider or its own atoms hold it.", "With the passivant: Other charges were tried only in r²SCAN, which gave none that HSE06 took up. This cell can't show a shallow level."], "conventions": "Edges, levels and orbitals count from each functional's own valence edge of Si₀.₇₅Ge₀.₂₅, where that layer comes nearest to the bare defect. A built-in field makes that edge vary with depth, which moves any energy that changes the charge. A binding energy is what it takes to remove the passivant, and a reaction energy is negative where passivation gives energy off. A solid element has its r²SCAN structure, a dense k-mesh, and no spin unless it's Cr, Mn, Fe, Co or Ni. A hybrid's energy for a metal is a doubtful zero, as the program often warned there of an unstable state, and its search lowered Co and Ni by 0.1 to 0.3 eV an atom. An energy at an edge or at mid-gap has the Fermi level there in Si₀.₇₅Ge₀.₂₅, and each defect in its lowest held charge. Atoms keep their numbers in the clean stack, added ones follow those, and z runs across the layers. Each near atom is at its periodic image nearest the defect, so a bond may cross the cell's edge. An IAO charge is an atom's charge in our DFT code's intrinsic atomic orbitals.", "band_edges_eV": {"HSE06": {"Si₀.₇₅Ge₀.₂₅": {"valence": 0.0, "conduction": 0.91}, "amorphous SiO₂": {"valence": -4.22, "conduction": 3.25}, "amorphous HfO₂": {"valence": -3.46, "conduction": 2.1}}, "HISS": {"Si₀.₇₅Ge₀.₂₅": {"valence": 0.0, "conduction": 1.17}, "amorphous SiO₂": {"valence": -4.73, "conduction": 3.81}, "amorphous HfO₂": {"valence": -3.91, "conduction": 2.45}}, "TASK": {"Si₀.₇₅Ge₀.₂₅": {"valence": 0.0, "conduction": 0.84}, "amorphous SiO₂": {"valence": -3.99, "conduction": 4.51}, "amorphous HfO₂": {"valence": -3.19, "conduction": 2.13}}, "r²SCAN": {"Si₀.₇₅Ge₀.₂₅": {"valence": 0.0, "conduction": 0.57}, "amorphous SiO₂": {"valence": -3.6, "conduction": 2.76}, "amorphous HfO₂": {"valence": -2.92, "conduction": 1.52}}, "G₀W₀ from HSE06, in the bulk crystal, on HSE06's scale, with no like correction to the defect's levels": {"known_error": "G₀W₀'s edges aren't shown to be better than the hybrids'. It has no vertex terms or vibrations, its gap of Si is 1.41 eV, or 26% over the 1.12 measured at room temperature, and a start from r²SCAN made seven crystals' gaps 6 to 15% narrower.", "Si₀.₇₅Ge₀.₂₅": {"valence": -0.55, "conduction": 0.63}}}, "reaction_energy_at_mid-gap_eV": {"exchanging atoms with fcc Al and Si": {"HSE06": -1.02, "HISS": -1.08, "r²SCAN": -0.99}}, "effect on the gap of Si₀.₇₅Ge₀.₂₅": {"bare, it has a deep level in the gap; with the passivant, it is neutral across the gap": ["HSE06", "HISS"], "bare, it is neutral across the gap; with the passivant, it is neutral across the gap": ["r²SCAN"]}, "lowest_held_charges_as_the_Fermi_level_rises_through_that_gap": {"bare": {"HSE06": ["+1", "0"], "HISS": ["+1", "0"], "TASK": ["+1", "0"], "r²SCAN": ["0"]}, "passivated": {"HSE06": ["0"], "HISS": ["0"], "r²SCAN": ["0"]}}, "charge_transition_levels_eV": {"bare": {"+1/0": {"HSE06": 0.27, "HISS": 0.34, "TASK": 0.04, "r²SCAN": 0.0}, "0/−1": {"HSE06": 1.13, "HISS": 1.44, "TASK": 1.08, "r²SCAN": 0.88}}, "passivated": "No deep level was found."}, "agreement_of_the_functionals": {"all_give_the_reaction_with_the_elements_one_sign": true, "all_give_one_effect_on_the_gap": false}, "bare_at_mid-gap_in_HSE06": [{"charge": "0", "net_spin_moment_mu_B": 1, "atoms": [{"atom": "Si91", "bonds_angstrom": {"O97": 1.659, "Si88": 2.324, "Ge81": 2.35}, "bond_angles_degrees": [107.1, 107.1, 111.8], "iao_charge": 0.54, "iao_charge_in_the_clean_stack": 0.69}], "largest_move_of_a_host_atom_angstrom": {"within 5 Å": 0.07, "beyond": 0.04}, "hirshfeld_spins": {"Si91": 0.55}, "hyperfine_couplings_MHz": [{"atom": "Si91", "isotope": "Si-29", "isotropic": -497.6, "principal_values": [-629.7, -433.1, -430.0]}, {"atom": "Si88", "isotope": "Si-29", "isotropic": -38.7, "principal_values": [-53.3, -32.5, -30.4]}, {"atom": "O97", "isotope": "O-17", "isotropic": -26.3, "principal_values": [-39.0, -20.3, -19.7]}, {"atom": "Ge81", "isotope": "Ge-73", "isotropic": -16.2, "principal_values": [-21.7, -13.9, -13.0]}], "localised_orbitals": [{"eV": -0.12, "spin": "up", "filling": 1.0, "share_on_the_near_atoms": 0.64, "largest_shares": {"Si91": 0.31, "Si88": 0.07, "Ge81": 0.06}}], "included_correction_for_periodic_images_eV": 0.0}], "passivated_in_HSE06": [{"charge": "0", "net_spin_moment_mu_B": 0, "atoms": [{"atom": "Al290", "bonds_angstrom": {"O97": 1.702, "Si88": 2.372, "Ge81": 2.388}, "bond_angles_degrees": [112.8, 115.0, 115.8], "iao_charge": 0.73}], "new_bonds_angstrom": {"Ge81–Al290": 2.39, "Si88–Al290": 2.37, "O97–Al290": 1.7}, "largest_move_of_a_host_atom_angstrom": {"within 5 Å": 0.21, "beyond": 0.13}, "included_correction_for_periodic_images_eV": 0.0, "near_atoms_angstrom": {"Al290": [0.0, 0.0, 0.0], "O97": [-1.07, -1.15, 0.66], "Si88": [-1.01, 1.85, -1.09], "Ge81": [1.81, -1.01, -1.19], "O129": [-0.58, 0.77, 2.8], "Si94": [-2.13, -2.27, 0.16], "O272": [1.22, -1.18, 2.96], "Ge80": [-2.39, 0.37, -2.45], "Ge73": [0.35, -2.41, -2.55], "Si217": [-0.24, -0.67, 3.52], "Si96": [-2.51, 2.75, 0.45], "Si90": [2.84, -2.66, 0.05], "O107": [-1.84, 2.95, 1.94], "Si75": [0.37, 3.09, -2.52], "Si175": [-0.9, 2.34, 3.12], "Si76": [3.15, 0.42, -2.48], "Si85": [-3.78, -1.03, -1.02]}}], "charges_tried_and_not_held_with_the_passivant": {"r²SCAN": {"+2": "a hole lay in the stack's own filled states, wholly or in part", "+1": "a hole lay in the stack's own filled states, wholly or in part"}}, "run_times": ["r²SCAN relaxation in our DFT code, 10 runs (288 to 289 atoms): 182 to 994 s each on 16 vCPUs (AMD EPYC, Intel Xeon).", "search of the defect's forms with the learned potential PET-MAD, 2 runs (288 atoms): 265 to 345 s each on 16 vCPUs (AMD EPYC).", "r²SCAN single point with a search for lower states in our DFT code, 5 runs (288 to 289 atoms): 191 to 449 s each on 32 vCPUs (AMD EPYC, Intel Xeon).", "r²SCAN rough single points on the proposed forms in our DFT code, 4 runs (288 atoms): 79 to 629 s each on 16 vCPUs (AMD EPYC, Intel Xeon).", "r²SCAN relaxation in our DFT code, 5 runs (288 atoms): 171 to 496 s each on 32 vCPUs (AMD EPYC, Intel Xeon).", "HSE06 relaxation in our DFT code, 2 runs (288 to 289 atoms): 642 to 1,989 s each on 32 vCPUs (AMD EPYC, Intel Xeon).", "HSE06 single point with a search for lower states in our DFT code, 4 runs (288 to 289 atoms): 72 to 87 s each on one H200.", "HSE06 relaxation in our DFT code, 3 runs (288 atoms): 29 to 52 s each on one H200.", "HISS single point with a search for lower states in our DFT code, 3 runs (288 atoms): 103 to 119 s each on one H200.", "HISS single point with a search for lower states in our DFT code, 2 runs (288 to 289 atoms): 98 to 105 s each on one H100.", "TASK single point with a search for lower states in our DFT code, 4 runs (288 to 289 atoms): 222 to 426 s each on 32 vCPUs (AMD EPYC).", "HSE06 single point with a search for lower states in our DFT code (288 atoms): 2,864 s on 60 vCPUs (AMD EPYC)."]}